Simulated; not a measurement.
{"formula": "NbP2Se6", "space_group": "P1", "property": "relaxed structure and formation energy", "method": {"name": "r²SCAN+rVV10", "program": "dft", "known_error": "On layered crystals in our tests, it missed measured formation enthalpies by 0.08 eV per atom and volumes by 1.9% on average. Its competing phases and elements may have used any of our builds. Put on one zero, their energies agreed within 0.13 meV per atom in nine of ten, but about one magnetic run in fifty ended in another state."}, "notes": ["The hull is built from a list of measured and predicted phases of these elements, in the same method. Most of those were relaxed by a learned potential and then loosely by DFT, which in a few left the potential's cell as it was.", "In our tests the cohesive energies of 22 transition metals missed by 0.4 eV per atom on average, and a compound carries its elements' errors in proportion.", "A label such as P1 counts that element's sites, in the structure's order.", "The formation energy is relative to bcc Nb, black P (measured enthalpies usually start from red P or else from white P, which lies higher) and trigonal Se.", "Our list of phases has no other structure of this formula, so none was compared.", "Without a U, the gap in r²SCAN+rVV10 of a compound with moments on an open d shell can be several times too narrow.", "r²SCAN+rVV10 can choose the wrong magnetic order, or give one to a crystal that really has none."], "caution": "Some of these results are doubtful; see the notes after them.", "values": {"formation_energy_eV_per_atom": -0.354, "energy_above_hull_meV_per_atom": 41, "cohesive_energy_eV_per_atom": 3.7, "band_gap_eV": 0.46, "gap_is_direct": false, "least_direct_gap_eV": 0.51, "density_g_per_cm3": 4.52, "volume_Å3_per_atom": 25.67, "magnetic_order": "ferromagnetic", "kind_of_order_is_decided_in_this_method": false, "net_moment_μB_per_formula_unit": 1.0, "dimensions_of_bonding": 2, "is_polar": true, "nearest_neighbours_Å": {"P–Se": 2.17, "Nb–Se": 2.55}, "neighbours": {"Nb": "6 Se at 2.55 to 2.71 Å [NbSe₆ octahedron, angles 80 to 102°]", "P1 and P2": "3 Se at 2.17 to 2.23 Å and 1 P at 2.20 Å", "Se1, Se2, Se3, Se4, Se5 and Se6": "1 P at 2.17 to 2.23 Å and 1 Nb at 2.55 to 2.71 Å (P–Se–Nb 103 to 108°)"}, "lowest_mixture_of_other_formulas": [{"formula": "NbP2Se8", "space_group": "P-4n2", "share_of_atoms": 0.407, "formation_energy_eV_per_atom": -0.327, "structure_is_by_analogy": true}, {"formula": "NbSe3", "space_group": "P2_1/m", "share_of_atoms": 0.296, "formation_energy_eV_per_atom": -0.801, "structure_is_from": "the Materials Project"}, {"formula": "PSe", "space_group": "P2_1/c", "share_of_atoms": 0.296, "formation_energy_eV_per_atom": -0.082, "structure_is_from": "the Materials Project"}], "energy_above_that_mixture_meV_per_atom": 41}, "structure": {"cell": {"a": 6.322, "b": 6.403, "c": 7.506, "alpha": 65.15, "beta": 65.25, "gamma": 60.44}, "sites": [["Nb", "1a", 0, 0, 0], ["P", "1a", 0.6291, 0.5879, 0.1646], ["P", "1a", 0.7304, 0.6987, 0.8297], ["Se", "1a", 0.0848, 0.3825, 0.7405], ["Se", "1a", 0.2516, 0.8746, 0.2546], ["Se", "1a", 0.4156, 0.7461, 0.7475], ["Se", "1a", 0.6155, 0.2143, 0.2565], ["Se", "1a", 0.796, 0.0425, 0.7402], ["Se", "1a", 0.9247, 0.5764, 0.2484]], "relaxed_in": "r²SCAN+rVV10", "before_relaxation": {"source": "a calculated one from the Alexandria database", "space_group": "R3", "cell": {"a": 6.666, "c": 22.643}, "sites": [["Nb", "3a", 0, 0, 0], ["P", "3a", 0, 0, 0.2845], ["P", "3a", 0, 0, 0.3818], ["Se", "9b", 0.0194, 0.4123, 0.7449], ["Se", "9b", 0.0198, 0.6066, 0.5882]]}}, "notes_on_the_results": {"notes": ["DFT reaches this structure both by itself and after a learned potential has taken the relaxation's first steps. No distortion of lower symmetry was looked for, except any that an order of spins or orbitals brings, so the crystal may be unstable against one.", "The crystal's relaxation began in space group R3 with 9 atoms in the primitive cell, and didn't keep that symmetry.", "Through its 6 Se, Nb shares corners with 6 P. Through its 3 Se, each P shares corners with 3 Nb.", "The strongest bonds, judged by their lengths, form layers, and the shortest contact between those is Se–Se at 3.77 Å.", "The magnetic order is undecided, since an order that lay near or below parallel spins in rougher runs has no final run on this structure.", "The band gap is indirect, from a point near k = (0.63, 0.4, 0.14) to a point near k = (0.5, 0.43, 0.36). At their nearest, the two edges' k-points lie 0.29 Å⁻¹ apart. Both edges of the gap belong to the majority spin. The least direct gap within one spin lies at a point near k = (−0.36, 0.23, 0.18). Here k is in the reciprocal axes of the conventional cell."]}, "run_times": {"relaxation_and_ground_state": ["The learned potential PET-MAD, first guess at the structure, which DFT may not use (9 atoms): 11 s on 4 vCPUs (AMD EPYC).", "r²SCAN+rVV10 single point, 6 runs (9 atoms): from 11 s (81 k-points, light settings) to 20 s (108 k-points, spin-polarised, light settings) on 4 vCPUs (AMD EPYC), summing to 95 s.", "r²SCAN+rVV10 single point, 21 runs (spin-polarised): from 8 s (18 atoms, 49 k-points, light settings) to 1.9 min (36 atoms, 64 k-points, light settings) on 16 vCPUs (AMD EPYC), summing to 9.9 min.", "r²SCAN+rVV10 relaxation, 13 runs (spin-polarised): from 11 s (9 atoms, 50 k-points, 2 steps) to 4.5 min (36 atoms, 64 k-points, 6 steps) on 16 vCPUs, summing to 15 min.", "r²SCAN+rVV10 single point with band energies, 3 runs (9 atoms, 180 k-points, spin-polarised): from 29 s (bands at 60 k-points) to 45 s (bands at 344 k-points) on 16 vCPUs (AMD EPYC), summing to 1.8 min.", "Together these used 7.3 vCPU-hours."]}}